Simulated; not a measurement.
{"formula": "Cs3Sr2USe6", "space_group": "C2/m", "property": "effective masses", "method": {"name": "r²SCAN+rVV10 without spin–orbit coupling or phonons, as the bare bands' conductivity masses, averaged over each edge's carriers at 300 K", "program": "The DFT code and BoltzTraP2 26.3.1"}, "notes": ["A carrier's mass is the harmonic mean over directions.", "The distance to the next band is the least at one k-point, among the states within 0.1 eV of the edge.", "The masses are averaged over magnetic domains.", "The moments are held in their order, which a real crystal may have lost at 300 K. Another order, even of nearly the same energy, can halve or double a heavy mass.", "Values are capped at 50 mₑ. A heavier mass is only rough, and the interpolation's noise can make it far too light.", "In reality an actinide's 5f bands are much changed by spin–orbit coupling and by correlation, which are left out, so the figures for any edge that is made of them are only a rough guide.", "The remaining notes are on the crystal's structure and ground state.", "A partly filled 5f shell has several states in r²SCAN, and a calculation can end in one that is up to 0.1 eV per atom above the lowest, with another gap and another ranking of the magnetic orders.", "The ground state's moments on uranium are the spins alone, without the orbital moments that spin–orbit coupling brings. The real moments on uranium, and their order, may be quite different, or they may vanish.", "r²SCAN puts the filled 5f levels of uranium too high and the empty ones too low, so the real gap may be much wider than r²SCAN's.", "With spin–orbit coupling a gap in r²SCAN+rVV10 is usually too narrow, so it needn't be nearer the real one than the gap without.", "r²SCAN+rVV10 can choose the wrong magnetic order, or give one to a crystal that really has none."], "caution": "Some of these results are doubtful; see the notes after them.", "values": {"electron_mass_mₑ": 8.1, "electron_masses_by_direction_mₑ": {"along b": 4.4, "along a": 10, "normal to the ab plane": 22}, "electron_density_of_states_mass_mₑ": 7.1, "effective_density_of_conduction_states_at_300_K_per_cm3": 4.7e+20, "distance_to_the_next_conduction_band_of_its_spin_eV": 0.0, "hole_mass_mₑ": "over 50", "hole_masses_by_direction_mₑ": {"along a": "over 50", "along b": "over 50", "normal to the ab plane": "over 50"}, "hole_density_of_states_mass_mₑ": 20, "effective_density_of_valence_states_at_300_K_per_cm3": 2.3e+21, "distance_to_the_next_valence_band_of_its_spin_eV": 0.22}, "structure": {"cell": {"a": 7.648, "b": 13.207, "c": 8.641, "beta": 106.99}, "sites": [["Cs", "2a", 0, 0, 0], ["Cs", "4g", 0, 0.3232, 0], ["Sr", "4h", 0, 0.1656, 0.5], ["U", "2d", 0, 0.5, 0.5], ["Se", "4i", 0.2658, 0, 0.6951], ["Se", "8j", 0.2136, 0.3495, 0.6898]], "relaxed_in": "r²SCAN+rVV10", "starting_structure": "a calculated one from the Alexandria database"}, "ground_state": {"method": "r²SCAN+rVV10", "program": "dft", "energy_above_hull_meV_per_atom": 0, "magnetic_order": "antiferromagnetic"}, "notes_on_the_results": {"notes": ["Holes: 5400 mₑ along a, 7100 along b and 43000 normal to the ab plane, with a harmonic mean of 8600. Their density-of-states mass, with all bands and valleys, is 20.2 mₑ. At the edge's own wavevector, the next band of its spin lies 0.34 eV lower. Among the states within 0.1 eV of the edge, that vertical distance falls to about 0.22 eV.", "HSE06 puts a band edge in another valley, so the masses may differ from these.", "The magnetic cell is twice as large as the crystal's primitive cell. That folds the bands, so the next band can be the same one, brought from another wavevector.", "The remaining notes are on the crystal's structure and ground state.", "The spins lie 7.6 Å or more apart and hardly couple, so they would be paramagnetic at all but the lowest temperatures.", "The ground state's band edges weren't searched for again with spin–orbit coupling, so its gap with that may be too wide."], "on_the_method": {"known_error": "We have no test on magnets or on bands as narrow as its electrons' and holes', whose masses depend strongly on the functional, and whose real carriers often hop as small polarons."}}, "run_times": {"this_property": ["r²SCAN+rVV10 single point with band energies, 4 runs (24 atoms, 48 k-points, spin-polarised): from 4.2 min (bands at 42 k-points) to 8.1 min (bands at 320 k-points) on 16 vCPUs (Intel Xeon), summing to 25 min.", "BoltzTraP2, band interpolation and Boltzmann transport (24 atoms, 26 bands, 226 irreducible k-points): 6 s on 4 vCPUs (Intel Xeon).", "Together these used 6.8 vCPU-hours."]}}